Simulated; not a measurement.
{"capacitor": "A film of tetragonal (P4mm) PbZr₀.₅Ti₀.₅O₃ (001), 17 cation planes thick, ending in PbO, at the polar bulk's lattice, between Co-ended CoAl(001) electrodes", "model": "It's a periodic stack at 0 K, which starts as one domain with abrupt, coherent interfaces, though the search may move their outermost anions. One slab of the electrode joins the film's top to the next image's bottom, which shorts the capacitor. The cell's area is 31.8 Å², each plane has 2 of the film's cations, and the electrodes are strained onto it. The alloy is one ordered arrangement, with the same composition in every layer, so its gap can differ from a random alloy's. All but three planes at each face of the film move sideways as one, so in its middle the octahedra can't tilt, nor the film polarise in its plane. Each electrode is centred on the fourfold axis of a simple perovskite's cell, and the stack is held to whatever symmetry it has.", "method": "Plane-wave PAW DFT in VASP 6.6.1 at 520 eV, with 3 irreducible k-points, Gaussian smearing of 0.15 eV and no spin. For each face the learned potential PET-MAD proposed structures, from the registries that keep a simple perovskite's fourfold axis, at one orientation of the electrode. The whole stack's atoms and its third cell vector were then relaxed in r²SCAN+rVV10, with PET-MAD proposing the steps. Every other method is a single point on that structure. A barrier is the distance from the Fermi level to the film's band edge, extrapolated to its outermost cations along the straight line of the electrostatic potential at its middle's atoms, whose slope is the field. In a polar (001) fluorite that line is fitted with a tail from each face, which falls to 31% a plane, so its field is the one that the middle would have without the faces' distortions. r²SCAN+rVV10's edges are those of a crystal that repeats the film's middle, on a Γ-centred mesh and without spin–orbit coupling. Each other method's edges are those, moved by its difference from r²SCAN+rVV10 in the bulk. r²SCAN+rVV10, PBEsol, LDA and RPBE, whose gaps are too small, are each self-consistent in the whole stack. The values with HSE06's edges keep r²SCAN+rVV10's potential and Fermi level in the stack. HSE06's shift of the bulk's edges is calculated with the PAW file Pb_d, and everything else with Pb_d_GW. The polarisation is the Berry phase of the crystal that repeats the middle, and the displacement field adds the electrons' response to the film's field, by PBEsol's optical permittivity. A layer's offset is null where it lacks a fifth or more of the bulk's anions. A contact is a pair within 1.2 times the sum of its covalent radii, and isn't a bond where anions lie between two metals.", "known_errors": "These ideal interfaces miss our marks against measured ones, which are rough, oxidised and full of defects. Our 52 barriers with HSE06's edges are a mean of 0.6 eV (28%) off, counting three that we couldn't calculate as wholly wrong, and their changes between electrodes 0.47 eV (94%), with 71% of signs right. In GaN the Fermi level always came out too near the valence band, by up to 1.2 eV. In our own tests, HSE06 in the whole stack differed from its edges alone by a mean of 0.15 eV, and by up to 0.7 (25%). An electrode twice as thick moved two stacks' barriers by up to 0.07 eV (3%), and Quantum ESPRESSO matched VASP's PBEsol barriers to a mean of 0.01 eV (under 1%). The barriers' changes on switching also miss our mark. Eight are a mean of 0.7 eV (130%) from measured ones, which is worse than guessing no change. SrRuO₃'s screening length on BaTiO₃ is 2.1 and 3.4 times two measured ones. An electrode twice as thick moved two stacks' changes by 0.05 eV (14 and 10%). Faces of nearly the same energy can have very different barriers, and the search can miss a lower one. Between HfO₂, Hf₀.₅Zr₀.₅O₂ and ZrO₂ on one electrode, beyond the usual shift between those films, 30% of the barriers differed by over 0.25 eV (14% of their mean), and the worst by 2.5 eV, which can reverse the change on switching. So such a difference may come from the face that was found, and not from the film or electrode.", "numerical_checks": "The relaxation took 6 DFT points, and left a largest force of 0.021 eV/Å. A single point with spin, repeated with a tighter tolerance as it hadn't settled, ended with moments of up to 1.76 µB, on Co, and an energy 1.350 eV a cell lower. A finer k-mesh moves PBEsol's barriers by up to 0.023 eV (1.0% of its gap), and the voltage across the film from -0.748 to -0.728 V (by 3%). Spin moves r²SCAN+rVV10's barriers by up to 0.405 eV (14.5% of its gap), and the voltage across the film from -0.715 to -0.253 V (by 65%).", "doubts": ["Some of these results are doubtful; see the notes after them."], "the_film's_bulk": {"lattice": "stress-free", "atoms_in_its_cell": 10, "that_cell's_r²SCAN+rVV10_edges_A": [5.64, 5.64, 4.257], "angles_deg": [90.0, 90.0, 90.0], "gaps_eV": {"r²SCAN+rVV10": 2.8, "PBEsol": 2.39, "LDA": 2.34, "RPBE": 2.49, "TASK": 3.41, "HSE06": 3.51}, "the_polar_phase's_r²SCAN+rVV10_polarisation_across_the_film_uC_per_cm2": 84.5, "its_PBEsol_optical_permittivity": 6.25}, "the_electrodes": {"crystal": "CsCl-type CoAl", "face": "Co-ended CoAl(001)", "r²SCAN+rVV10_bulk_a_b_c_A": [2.817, 2.817, 2.817], "principal_strains_to_fit_the_film_percent": [0.1, 0.1], "atomic_planes": 7, "atoms_in_its_first_plane": {"Co": 4}}, "on_switching": {"about": "The downward state is the upward one inverted. Each electrode keeps one registry in both polarities, but its bonding can change. Symmetry holds its faces, which may be at a saddle point. The effective screening length is ε₀ times the barrier's change over the displacement field's, and is negative where that bonding outweighs the imperfect screening.", "either_electrode": {"electron_barrier_with_the_polarisation_pointing_away_less_towards_it_eV": {"r²SCAN+rVV10": 0.71, "PBEsol": 0.75, "LDA": 0.77, "RPBE": 0.76, "the_methods_agree_in_sign": "yes", "PBEsol_on_a_finer_k-mesh": 0.73, "r²SCAN+rVV10_with_spin": 0.25}, "r²SCAN+rVV10_effective_screening_length_A": 0.04}}, "polarised_upwards": {"outcome": "It stays polar, with 95% of the bulk's polarisation across its middle.", "between_the_outermost_cation_planes_A": 33.52, "barriers_at_the_bottom_and_top_eV": {"HSE06's edges on r²SCAN+rVV10's line-up": {"for_electrons": [1.52, 0.8], "for_holes": [2.0, 2.72]}, "r²SCAN+rVV10": {"for_electrons": [1.21, 0.5], "for_holes": [1.6, 2.31]}, "PBEsol": {"for_electrons": [1.06, 0.32], "for_holes": [1.33, 2.08]}, "LDA": {"for_electrons": [1.03, 0.26], "for_holes": [1.31, 2.08]}, "RPBE": {"for_electrons": [1.09, 0.33], "for_holes": [1.4, 2.16]}, "PBEsol_on_a_finer_k-mesh": {"for_electrons": [1.07, 0.34], "for_holes": [1.33, 2.06]}, "r²SCAN+rVV10_with_spin": {"for_electrons": [0.81, 0.55], "for_holes": [2.0, 2.25]}}, "upward_field_in_the_film_MV_per_cm": {"r²SCAN+rVV10": -2.1, "PBEsol": -2.2, "LDA": -2.3, "RPBE": -2.3}, "r²SCAN+rVV10_in_the_middle": {"upward_polarisation_of_its_structure_at_no_field_uC_per_cm2": 80.2, "upward_displacement_field_uC_per_cm2": 79.0, "strain_across_the_film_percent": -0.3}, "r²SCAN+rVV10_cation_planes_from_the_bottom": {"height_A": [0.0, 1.82, 4.16, 6.07, 8.39, 10.3, 12.63, 14.55, 16.88, 18.79, 21.12, 23.04, 25.37, 27.28, 29.58, 31.52, 33.52], "cations'_offset_above_their_layer's_anions_A": [0.5, 0.3, 0.46, 0.34, 0.45, 0.34, 0.45, 0.34, 0.45, 0.34, 0.45, 0.34, 0.45, 0.34, 0.42, 0.39, 0.07], "that_offset_in_the_bulk_A": [0.48, 0.36, 0.48, 0.36, 0.48, 0.36, 0.48, 0.36, 0.48, 0.36, 0.48, 0.36, 0.48, 0.36, 0.48, 0.36, 0.48], "states_at_the_Fermi_level_per_eV_and_cation": [0.15, 0.032, 0.0076, 0.0013, 0.00031, 3.1e-05, 2.7e-05, 2e-06, 6.9e-06, 2.3e-06, 4.1e-05, 6.8e-05, 0.00063, 0.0025, 0.029, 0.058, 0.54], "cations'_mean_Bader_charge_e": [1.32, 2.46, 1.4, 2.46, 1.4, 2.46, 1.4, 2.46, 1.4, 2.46, 1.4, 2.46, 1.4, 2.46, 1.4, 2.44, 0.85]}, "r²SCAN+rVV10_interfaces": {"bottom": {"outermost_cations_to_the_electrode's_first_plane_A": 2.38, "that_plane's_buckling_A": 0.22, "outermost_non-metals'_heights_beyond_those_cations_A": {"O": [0.46, 0.54]}, "contacts_from_the_film_to_the_electrode": [{"pair": "O–Co", "per_nm2": 6.3, "shortest_and_mean_A": [1.75, 1.78]}, {"pair": "Pb–Co", "per_nm2": 6.3, "shortest_and_mean_A": [2.49, 2.49]}], "Bader_charge_of_the_electrode's_nearer_half_e_per_nm2": 1.98, "outermost_non-metals'_mean_Bader_charges_e": {"O": -1.15}, "search": "Of 8 structures relaxed on PET-MAD, no other was distinct and low enough to try in DFT."}, "top": {"outermost_cations_to_the_electrode's_first_plane_A": 2.18, "that_plane's_buckling_A": 0.36, "outermost_non-metals'_heights_beyond_those_cations_A": {"O": [-0.16, 0.02]}, "contacts_from_the_film_to_the_electrode": [{"pair": "O–Co", "per_nm2": 6.3, "shortest_and_mean_A": [1.99, 2.07]}, {"pair": "Pb–Co", "per_nm2": 6.3, "shortest_and_mean_A": [2.36, 2.36]}], "Bader_charge_of_the_electrode's_nearer_half_e_per_nm2": 0.01, "outermost_non-metals'_mean_Bader_charges_e": {"O": -1.22}, "search": "Of 8 structures relaxed on PET-MAD, no other was distinct and low enough to try in DFT."}}, "r²SCAN+rVV10_structure": {"formula": "O50Pb18Ti8Zr8Co16Al12", "cell_A": [[5.64, 0.0, 0.0], [0.0, 5.64, 0.0], [0.0, 0.0, 46.449]], "only_these_atoms_are_printed": "those from 0.7 Å inside the outermost cations' planes to 3.7 Å outside", "atoms_x_y_z_A": "Co 0.00 0.00 -2.49; Co 2.82 2.82 -2.49; Co 0.00 2.82 -2.29; Co 2.82 0.00 -2.27; O 0.00 2.82 -0.54; O 2.82 0.00 -0.46; Pb 0.00 0.00 0.00; Pb 2.82 2.82 0.00; O 0.00 2.82 33.36; Pb 0.00 0.00 33.52; Pb 2.82 2.82 33.52; O 2.82 0.00 33.54; Co 0.00 2.82 35.52; Co 2.82 0.00 35.53; Co 0.00 0.00 35.88; Co 2.82 2.82 35.88; Al 1.41 1.41 37.03; Al 1.41 4.23 37.03; Al 4.23 1.41 37.03; Al 4.23 4.23 37.03"}}, "notes_on_the_results": {"doubts": ["In this stack, spin moves r²SCAN+rVV10's barriers by up to 0.405 eV (14.5% of its gap), and the voltage across the film from -0.715 to -0.253 V (by 65%).", "In this stack, in LDA a band edge at a face is within 0.3 eV of the Fermi level or past it, which may pin that method there."]}, "run_times": ["r²SCAN+rVV10 relaxation of the film's bulk crystal in VASP (10 atoms): 1,257 s on 32 vCPUs (AMD EPYC).", "r²SCAN+rVV10, PBEsol, LDA, RPBE, TASK band edges of the film's bulk crystal in VASP (10 atoms): 85 s on 32 vCPUs (Intel Xeon).", "r²SCAN+rVV10, HSE06 band edges of the film's bulk crystal in VASP (10 atoms): 693 s on 32 vCPUs (Intel Xeon).", "r²SCAN+rVV10 Berry phases and PBEsol optical permittivity of the film's bulk crystal in VASP (10 atoms): 936 s on 32 vCPUs (AMD EPYC).", "r²SCAN+rVV10 relaxation of an electrode's bulk crystal in VASP (2 atoms): 168 s on 16 vCPUs (AMD EPYC).", "search for an interface's structure with the learned potential PET-MAD, 2 runs (62 atoms): 35 to 54 s each on 8 vCPUs (AMD EPYC).", "first relaxation of a capacitor with the learned potential PET-MAD (112 atoms): 14 s on 8 vCPUs (AMD EPYC).", "r²SCAN+rVV10 relaxation of a capacitor in VASP, with steps from PET-MAD (112 atoms): 3,946 s on 32 vCPUs (Intel Xeon).", "r²SCAN+rVV10 single point of a capacitor in VASP, with Bader charges by critic2 (112 atoms): 1,329 s on 32 vCPUs (AMD EPYC).", "PBEsol, LDA, RPBE single points of a capacitor in VASP (112 atoms): 2,149 s on 32 vCPUs (AMD EPYC).", "PBEsol single point of a capacitor in VASP (112 atoms): 847 s on 32 vCPUs (Intel Xeon).", "r²SCAN+rVV10 single point of a capacitor with spin in VASP (112 atoms): 2,170 s on 32 vCPUs (AMD EPYC).", "tighter r²SCAN+rVV10 single point of a capacitor with spin in VASP (112 atoms): 11,061 s on 32 vCPUs (AMD EPYC).", "single points of a capacitor in VASP, with no result: 1,485 s on 32 vCPUs (Intel Xeon).", "r²SCAN+rVV10 band edges and Berry phase of a crystal that repeats the film's middle in VASP (10 atoms): 81 s on 32 vCPUs (Intel Xeon)."]}